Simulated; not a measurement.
{"formula": "UO3", "space_group": "Pm-3m", "property": "point defect", "of": {"defect": "Ta on U's site"}, "method": {"name": "r²SCAN supercell at one k-point, searched from several starting structures in PBEsol, relaxed in VASP, given its energies by single points in our DFT code, corrected for its size, and set against HSE06's band edges", "program": "VASP 6.6.1 for the supercells' structures, with our DFT code for their energies, our DFT code for the band edges and the permittivity, and pydefect 0.10.1 for the correction", "known_error": "Twenty-four acceptors' levels were 0.26 eV from measured ones on average, and mostly too deep, and localised holes were up to 0.8 eV too deep; formation energies were 0.5 eV off for Schottky and Frenkel pairs, nearly all in halides, and a like calculation of neutral oxygen vacancies was 0.8 eV off. All those tests but the oxygen vacancies' had VASP's energies for the supercells, and not our DFT code's. The cells weren't relaxed again in our DFT code, which would usually change the energies only slightly."}, "notes": ["This Ta has no valence electron left to give once the defect's charge is −1, so at +1 the further holes are on the host's atoms. Only the nearest neighbours are listed, so longer bonds may be left out. HSE06 often makes so wide a gap too narrow, by a few tenths of an eV or, in the widest, by over 2 eV, so levels may lie further from one edge or both than is given, and one just inside the true gap may be missed. The edges' error also passes into the formation energies of charged states, and of those with a shallow or localised carrier.", "Spin–orbit coupling is left out, though it is strong in the 5d shell of Ta, so any level or spin that involves that shell is less sure.", "The remaining notes are on the crystal's structure and ground state.", "A real form can lie above another if it is made at high pressure or temperature. DFT can also misrank two forms, as r²SCAN puts rutile above anatase, and hcp Co above bcc.", "Where empty 5f levels set the gap, that in r²SCAN can be far narrower than a hybrid functional's, and we haven't tested it against measurement.", "With spin–orbit coupling a gap in r²SCAN is usually too narrow, so it needn't be nearer the real one than the gap without."], "caution": "Some of these results are doubtful; see the notes after them.", "structure": {"cell": {"a": 4.14}, "sites": [["U", "1a", 0, 0, 0], ["O", "3d", 0.5, 0, 0]], "relaxed_in": "r²SCAN", "starting_structure": "a measured one from the Crystallography Open Database"}, "values": {"host_band_gap_eV": 3.24, "stable_charges": null, "transition_levels": [{"charges": "0/-1", "above_valence_band_eV": null, "below_conduction_band_eV": null}], "formation_energy_with_fermi_level_at_valence_band_top_eV": {"0": null, "-1": 2.62}, "formation_energy_with_fermi_level_in_mid_gap_eV": 1.0, "growth_for_these_energies": {"chemical_potentials_from_elements_at_0_K_eV": {"Ta": -8.84, "U": -10.44}, "in_equilibrium_with": ["solid U₃O₈", "solid UTa₃O₁₀ from OQMD"]}, "unpaired_electrons": {"0": 1, "-1": 0}}, "ground_state": {"method": "r²SCAN", "program": "our DFT code", "energy_above_hull_meV_per_atom": 19, "magnetic_order": "none"}, "notes_on_the_results": {"notes": ["Those differ slightly, which adds to the error of any difference between the runs, and can by itself fail a check.", "The perfect crystal gains by a distortion that a defect or a carrier set off in another calculation, so it is probably unstable at 0 K, and these numbers are for the undistorted form.", "Charges from +3 to −1 were calculated, in a supercell of 48 atoms whose images lie 10.1 Å apart. There, at one mean-value k-point, away from Γ, VASP relaxed 15 defect structures with PBEsol, and then, with r²SCAN, the best at each charge that the defect held. A relaxation stops, often at its first step in the second functional, once it is predicted to gain under 4 meV more in the first or 8 meV in the second, and that gain is counted. One that runs out of steps may have up to 50 meV left. The size correction (after Kumagai and Oba) uses a static permittivity of 23.", "Aligned by the mean electrostatic potential, HSE06's valence-band top lies 0.70 eV below r²SCAN's, and its conduction-band bottom 0.68 eV above r²SCAN's, whose gap is 1.86 eV with the supercell's settings. These values leave out spin–orbit coupling, which narrows the ground state's gap by 0.84 eV. Unless it is said below, a deep level stays put while those edges move, so its depth changes by that edge's shift.", "The formation energies and levels are from single points in our DFT code with r²SCAN, at the same k-point, on the structures that VASP relaxed: the perfect cell's and the defect's at charges of +3, +2, +1 and −1, and also as the trapped hole distorts it. The elements' energies are our DFT code's too, as the chemical potentials are. The structures, the spins, the orbitals that decide which states count and the relaxation that follows a capture are VASP's. So are r²SCAN's own gap and band edges above.", "At a charge of −1, it has 6 O at 1.99 to 2.02 Å, where U had 6 O at 2.07 Å. At a charge of +1, it has 6 O at 1.85 to 2.08 Å, where U had 6 O at 2.07 Å, and 2 O atoms have moved 0.7 to 0.8 Å off their sites, and two O have formed a bond of 1.48 Å. At a charge of +2, with one unpaired electron and 89% of the atoms' spin on two O, it has 6 O at 1.82 to 2.21 Å, where U had 6 O at 2.07 Å, and lies 0.4 Å off the site, and 2 O atoms have moved 0.8 to 0.9 Å off their sites, and two O have formed a bond of 1.33 Å.", "By these energies the crystal can't form from O₂ at 1000 K and 1 bar (−1.10 eV for O), so the growth that needs the least of that gas is taken, whether or not it is the best.", "The following capture's numbers are only for information, and aren't settled, since the energy of one of its two charges isn't. At a charge of 0 the defect can capture an electron from the conduction-band bottom, which frees 2.44 eV. The atoms then move, by 3.7 amu^½ Å in mass-weighted distance, and give 0.51 eV to phonons, so the emission peaks at 1.93 eV. Of that relaxation, 0.18 eV is the correction for the cell's size, mostly for the ions' polarisation beyond it. The motion and its forces are only those within the cell. By the forces that set off that motion, the phonons' mean energy is 75 meV, and so the Huang–Rhys factor is 6.8. That makes the band 0.46 eV wide at half its height in the cold, and 0.49 eV at 300 K. The two states' parabolas cross 1.8 eV up, which is the classical barrier to capture without light. Any error in HSE06's gap passes into these energies. This capture is at the level (0/−1), 0.80 eV above the valence-band top and 2.44 eV below the conduction-band bottom. That isn't among the levels above, since the state at a charge of 0 misses being stable by 0.30 eV where it comes nearest. In that state the hole traps itself. 60% of its orbital is on one O, with 15% in all on two more O nearby. The first O's bond to Ta, of 2.01 Å, lengthens by 0.02 Å, and its bond to U, of 2.06 Å, lengthens by 0.17 Å. Farther out, twelve O at 2.96 to 6.47 Å move most, by 0.15 to 0.20 Å.", "Where Ta has a partly filled d or f shell, its levels are less sure, since r²SCAN misplaces such a shell. Much of the conduction-band bottom lies on U, whose 5f levels r²SCAN misplaces, so the defect's levels are less sure than usual.", "The charge 0 misses being stable by 0.30 eV. But its hole is taken to move with the valence-band top from r²SCAN to HSE06, which adds 0.70 eV, while those at +1 aren't, in much the same structure. So it may be stable, and its energy and levels aren't settled. Whether a charge more positive than 0 is stable isn't known, since that turns on an energy that this method can't give.", "These numbers aren't settled, and are only for information. The charges that came out stable are +2, +1 and −1. With the Fermi level at the valence-band top, the formation energy came out at −0.54 eV at a charge of +2, 0.42 eV at +1 and 1.82 eV at 0. A localised carrier's energy is from an orbital of the distorted cell without it, and moves with its band edge from r²SCAN to HSE06. Counted from the valence-band top, the runs put the level (+2/+1) at 0.96 eV and the level (+1/−1) at 1.10 eV.", "With the Fermi level less than 0.62 eV below the conduction-band bottom its energy is below zero, so it would form until it had pushed the Fermi level back.", "The remaining notes are on the crystal's structure and ground state.", "The crystal lies 19 meV per atom above another structure of this formula, one from our own calculations in space group I4/mmm."]}, "run_times": {"this_property": ["Our DFT code, r²SCAN single point, 7 runs: from 2 s (4 atoms, 128 k-points) to 1.9 min (48 atoms, 1 k-point, spin-polarised, charged cell) on 4 vCPUs, summing to 7.0 min.", "Our DFT code, HSE06 single point (4 atoms, 128 k-points): 5 s on 16 vCPUs (Intel Xeon).", "Our DFT code, r²SCAN single point with band energies (4 atoms, 256 k-points, bands at 4 k-points): 6 s on 4 vCPUs (Intel Xeon).", "Our DFT code, r²SCAN DFPT Γ-point phonons, permittivity and Born charges with their ground state (4 atoms, 256 k-points, 256-point k-mesh for the field's response in a reduced basis, 800-point k-mesh for the sum of the electric susceptibility): 91 s on 4 vCPUs (Intel Xeon).", "pydefect, finite-size charge corrections, 23 runs: 2 s each on 4 vCPUs, summing to 46 s.", "Our DFT code, r²SCAN single point with band energies (4 atoms, 256 k-points, bands at 22 k-points): 3 s on 4 vCPUs (Intel Xeon).", "Its runs, timed or not, include those on the perfect crystal, and any on an element, but not those behind its hull of competing phases."]}}